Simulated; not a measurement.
{"formula": "Y3Ag2Ga", "space_group": "P4/mmm", "property": "electric field gradients and quadrupole couplings", "method": {"name": "r²SCAN", "program": "dft", "known_error": "In our tests on 74 crystals, 83 quadrupole couplings of various elements lay typically 10% from the measured ones, and within 25% four times in five, though small ones can be far off."}, "notes": ["The gradients are for atoms at rest. Vzz is the tensor's principal value of largest size. A coupling is the size of eQVzz/h, for the isotope's tabulated quadrupole moment Q (Stone, IAEA, INDC(NDS)-0833, 2021). A site's number counts its element's sites in the structure's order."], "caution": "Some of these results are doubtful; see the notes after them.", "structure": {"cell": {"a": 3.592, "c": 10.913}, "sites": [["Y", "1a", 0, 0, 0], ["Y", "2g", 0, 0, 0.3378], ["Ag", "2h", 0.5, 0.5, 0.17], ["Ga", "1d", 0.5, 0.5, 0.5]], "relaxed_in": "r²SCAN", "starting_structure": "a calculated one from the Alexandria database"}, "values": {"sites": {"Y1": {"Vzz_1e21_V_per_m2": -3.29, "asymmetry": 0.0}, "Y2": {"Vzz_1e21_V_per_m2": -0.3, "asymmetry": 0.0}, "Ag": {"Vzz_1e21_V_per_m2": 1.24, "asymmetry": 0.0}, "Ga": {"Vzz_1e21_V_per_m2": -3.01, "asymmetry": 0.0, "Vzz_axis": "along c", "isotope": "69Ga", "quadrupole_coupling_size_MHz": 12.4, "highest_NQR_line_MHz": 6.22}}}, "ground_state": {"method": "r²SCAN", "program": "dft", "energy_above_hull_meV_per_atom": 27, "magnetic_order": "none"}, "notes_on_the_results": {"notes": ["By Löwdin's projections, Ga's p orbital along the axis of Vzz holds 0.97 electrons, and the two across it 0.78 each on average. These counts move charge from anions to cations, so they compare only between sites with like neighbours, and to about 0.03 electron. In our tests an imbalance of under 0.2 electron followed the gradient poorly.", "At Y1, Y2 and Ag, a coarser mesh of k-points may change the gradient by up to a quarter, or by 0.04 × 10²¹ V/m² where it is small."]}, "run_times": {"this_property": ["r²SCAN single point with electric field gradients (6 atoms, 2,890 k-points): 12 s on 16 vCPUs (AMD EPYC).", "r²SCAN single point with electric field gradients (6 atoms, 1,296 k-points): 18 s on 4 vCPUs (AMD EPYC).", "r²SCAN single point (6 atoms, 588 k-points): 11 s on 4 vCPUs (AMD EPYC).", "Together these used 5.1 vCPU-minutes."]}}